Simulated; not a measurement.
{"material": "amorphous Ta₀.₇Hf₀.₃O₂.₃₅ on GaN", "family": "amorphous insulators on GaN and silicon carbide", "design": {"channel": "GaN", "host": "Ta", "guest": "Hf", "share": 0.3, "nitrogen": 0}, "what": "band alignment of amorphous Ta₀.₇Hf₀.₃O₂.₃₅ on GaN(0001)", "method": "The line-up is the mean of 10 stacks in r²SCAN, and the insulator's edges are the median of 6 vibrating cells in dielectric-dependent PBE0. All were quenched with the learned potential PET-MAD. The channel's edges are HSE06's, with spin–orbit coupling. The code is our DFT code, but for the channel's lattice and spin–orbit shift and the permittivity, which are VASP's. The interfaces are abrupt, with no interlayer. A stack has a gap if r²SCAN gives it over 0.3 eV at its one k-point. The others are averaged in, and the barriers are unsound if they are the majority. The optical permittivity is from r²SCAN in VASP.", "check_against_measurements": {"summary": "Barriers for holes were compared with 18 photoemission values from three groups, mostly of simple oxides on GaN. A change of insulator within one group's values was 0.63 eV off, against 1.03 eV for predicting no change, but among the metal oxides alone it was hardly better than predicting no change. Barriers for electrons failed the same check (1.6 eV off, no better than no change), and oxynitrides, the interface's own dipole and the other properties are unchecked.", "properties": {"barrier for holes": {"bar": "missed, with an error in a change of 0.63 eV, where 0.5 was allowed and predicting no change gives 1.03", "least_change_taken_as_resolved": "0.65 eV"}}, "failed": {"barrier for electrons": "an error in a change of 1.63 eV, against a bar of 0.50 and 1.60 for predicting no change"}}, "known_limit": "Against 12 measured cases on GaN and SiC, ten of this method's conduction edges were within about 0.8 eV, as often high as low. MgO's was about 3 eV too low, and that of an oxide of Al and Ti 1.5 eV too high. So a change in the barrier for electrons between insulators was no better than predicting none.", "caveats": ["By our own rule, a cell is partly crystallised if its cations' strongest Bragg peak is over half a perfect crystal's. Glassy ones have 0.15 to 0.4 of it, and some lie between.", "The hybrid's gaps of these glasses can miss those of real films by about 2 eV either way. Silica's is 9.9 eV against a measured 8.9 (Afanas'ev and Stesmans, 2000), and MgO's barriers on GaN are 2.3 eV for holes and 0.1 for electrons, against a measured 1.2 and 2.8 (Supardan and colleagues, 2019)."], "against_photoemission": "This very pair wasn't compared. In the check's Ta₂O₅ on GaN, the insulator's conduction edge over the channel's valence edge is 0.78 eV above one group's measured value, and the barrier for holes is 0.44 eV above one group's measured value. This design may miss by another amount.", "percent_of_stacks_with_a_gap": 100.0, "channel_gap_ev": 3.154, "values": {"electron_barrier_ev": 1.418, "hole_barrier_ev": 1.173, "insulator_gap_ev": 5.745, "density_g_cm3": 7.261, "optical_permittivity": 3.925}, "standard_errors_of_sampling": {"electron_barrier_ev": 0.104, "hole_barrier_ev": 0.088, "insulator_gap_ev": 0.115, "density_g_cm3": 0.146, "optical_permittivity": 0.1}, "partly_crystallised_but_counted_with_the_rest": {"stacks": "0 of 10", "cells_of_the_glass": "0 of 6"}, "definitions": "The barrier for holes is the channel's valence edge less the insulator's, and that for electrons is the insulator's conduction edge less the channel's. By our own rule, the glass's valence edge passes over one filled level for every 20 anions, which in oxides usually puts it 0.2 to 0.7 eV under the highest, and with nitrogen can put it further. Its conduction edge passes over up to as many empty levels that are spread over fewer than ten atoms.", "run_times": ["r²SCAN and HSE06 on the channel's crystal in our DFT code (4 atoms): 11 s on 16 vCPUs (Intel Xeon).", "melt, quench and vibrations of the glass with PET-MAD, 6 runs (97 atoms): 1,628 to 2,008 s each on 4 vCPUs (AMD EPYC).", "r²SCAN relaxation of the glass in our DFT code, 6 runs (97 atoms): 129 to 604 s each on 16 vCPUs (AMD EPYC, Intel Xeon).", "levels of the glass in our DFT code, once with HSE06 and twice with dielectric-dependent PBE0, 6 runs (97 atoms): 219 to 440 s each on 16 vCPUs (AMD EPYC, Intel Xeon).", "melt and quench of the insulator on the channel with PET-MAD, 10 runs (281 atoms): 1,398 to 4,377 s each on 16 vCPUs (AMD EPYC).", "r²SCAN relaxation of the stack in our DFT code, 10 runs (371 atoms): 423 to 1,033 s each on 16 vCPUs (AMD EPYC, Intel Xeon)."]}